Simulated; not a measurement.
{"material": "amorphous In₅₂Ga₄₈ oxide", "nominal_atomic_percent": {"Ga": 19.2, "In": 20.8, "O": 60.0}, "how_its_cells_were_made": "The learned potential PET-MAD-S 1.6 cooled 6 melts of about 100 atoms (starting temperature 3100 to 3500 K) at 68 to 78 K/ps, with its pressure corrected to DFT's, to 45% of their starting temperature, and then to 300 K in a few ps. VASP, in r²SCAN+rVV10 without spin, then relaxed each glass's atoms and volume at 0 K. Springs kept the hot anions from pairing. So fast a quench leaves more disorder than a real glass has, and the composition may really crystallise or unmix.", "cell": "Number 4 of 5. One cell's values scatter about the glass's.", "atoms_in_the_cell": {"Ga": 19, "In": 21, "O": 60}, "structure": {"method": "A learned potential's quench, last relaxed in r²SCAN+rVV10 by our DFT code.", "cubic_cell_side_angstrom": 10.664, "positions_angstrom": {"Ga": [[7.19, 1.1, 6.16], [3.72, 4.69, 2.28], [7.4, 2.1, 9.21], [3.31, 0.7, 2.68], [9.09, 8.21, 2.36], [8.22, 8.51, 5.78], [6.89, 5.31, 6.23], [3.18, 8.32, 10.38], [7.82, 2.89, 3.34], [8.03, 9.55, 8.54], [5.61, 7.91, 8.25], [2.09, 0.32, 6.03], [2.57, 0.8, 9.64], [0.89, 9.98, 3.19], [1.19, 2.24, 1.45], [7.17, 7.77, 0.47], [10.38, 3.35, 9.85], [0.59, 5.63, 6.26], [4.99, 0.61, 7.96]], "In": [[0.16, 8.71, 10.25], [7.15, 10.44, 3.45], [0.77, 5.61, 1.5], [8.99, 0.5, 0.93], [4.98, 5.16, 9.48], [8.75, 6.32, 8.94], [7.66, 4.87, 1.07], [3.58, 7.76, 2.72], [0.49, 8.44, 6.64], [6.09, 6.86, 3.73], [5.2, 2.49, 0.74], [2.21, 3.04, 7.56], [10.28, 0.74, 7.77], [9.24, 5.65, 4.07], [3.83, 5.78, 6.24], [1.71, 5.96, 9.0], [4.84, 2.79, 4.96], [5.69, 10.22, 0.52], [1.59, 3.07, 4.3], [4.76, 9.42, 5.31], [9.36, 3.48, 6.58]], "O": [[10.31, 6.86, 2.71], [5.59, 8.96, 3.43], [5.07, 0.8, 2.1], [4.52, 8.52, 0.91], [9.29, 9.53, 6.99], [0.41, 4.41, 7.68], [1.4, 1.17, 3.08], [1.21, 3.76, 2.39], [3.19, 1.13, 7.69], [9.14, 2.46, 8.67], [8.98, 4.23, 2.57], [10.28, 2.09, 0.58], [4.15, 7.43, 4.9], [1.12, 9.64, 4.96], [6.49, 3.49, 2.09], [4.56, 0.72, 9.79], [8.0, 4.07, 5.01], [1.1, 1.95, 9.03], [3.61, 0.52, 4.84], [9.47, 10.27, 9.58], [9.01, 7.66, 10.66], [5.57, 6.15, 7.46], [8.57, 1.22, 2.85], [7.53, 7.92, 7.7], [1.28, 10.12, 7.5], [7.15, 1.22, 0.16], [0.04, 7.3, 8.55], [0.09, 4.4, 5.01], [2.61, 9.59, 2.57], [4.81, 9.44, 7.42], [8.72, 8.98, 4.01], [4.97, 6.07, 2.3], [10.4, 9.57, 1.75], [6.73, 6.17, 10.24], [7.61, 6.89, 2.15], [9.13, 4.72, 10.27], [4.01, 7.24, 9.14], [8.17, 4.96, 7.49], [6.61, 1.74, 4.4], [7.08, 0.51, 8.15], [5.45, 4.86, 5.13], [3.67, 3.01, 3.21], [1.08, 1.89, 6.04], [6.52, 8.91, 9.72], [2.72, 1.49, 0.79], [8.97, 1.51, 6.2], [1.69, 7.22, 0.15], [6.13, 3.35, 9.6], [1.1, 4.51, 10.4], [3.28, 4.71, 8.29], [1.98, 6.7, 6.78], [10.03, 6.91, 5.75], [6.87, 9.97, 5.61], [7.6, 9.46, 1.47], [2.05, 9.73, 10.04], [7.51, 6.81, 5.19], [2.99, 3.84, 5.72], [2.44, 6.0, 2.73], [4.03, 4.21, 0.51], [5.62, 1.96, 6.78]]}}, "density": {"method": "The volume that VASP's r²SCAN+rVV10 gave after the learned potential's quench.", "known_error": "It was 4% from the measured density (root mean square) in 45 oxide glasses and dense films.", "g_per_cm3": 6.43}, "thermal_conductivity": {"method": "Calculated by the harmonic theory of Allen and Feldman, in r²SCAN+rVV10 without spin, by our plane-wave PAW DFT code. That relaxed the cell's atoms again at its volume, to 0.003 eV/Å, and found its force constants by perturbation theory, at 500 eV and Γ. They were interpolated to 4×4×4 wavevectors, with the long-ranged forces of the Born charges. A mode's diffusivity sums its couplings to the others by the heat flux, and we gave that sum's delta function a Gaussian's standard deviation of 1.1 meV, which is four spacings of the lower half of the modes. The modes have Bose–Einstein statistics, and the structure is frozen at every temperature. Anharmonicity, the long free paths of sound waves, any electrons' heat and a film's interfaces are left out.", "known_error": "It usually reads low, and it failed its check on films. For about 55 bulk oxide glasses at room temperature, it gave a median 0.8 of the measured value, and 0.65 to 1.1 for eight in ten. About a quarter of those were measured as diffusivities, which we multiplied by our own heat capacities. For 19 oxide and nitride films the median was 0.8 too, but that range was 0.5 to 1.6, and it predicted the changes between one laboratory's films no better than assuming none. In–Zn and In–Ga–Zn oxides read 0.45 to 0.75, and no oxide of Hf or Zr could be checked. Other temperatures are nearly unchecked, and the cold values can be much lower still, as Si₃N₄'s was at 100 K.", "at_300_k_w_per_m_k": 0.838, "along_x_y_and_z_at_300_k_w_per_m_k": [0.768, 0.896, 0.849], "by_temperature_w_per_m_k": {"100 K": 0.443, "150 K": 0.598, "200 K": 0.708, "250 K": 0.785, "300 K": 0.838, "400 K": 0.902, "500 K": 0.936, "600 K": 0.957}}, "dielectric_response": {"method": "Perturbation theory in r²SCAN+rVV10 by our DFT code, on a shifted 2×2×2 mesh, with the ions' part from the harmonic modes at Γ. One soft mode can dominate that part in a cell.", "known_error": "These weren't themselves checked against measurements. In 356 oxide cells both constants were a median 2% above those of a method in VASP, whose static constant erred by about 25% against measured oxides. That one was 1.6 to 1.8 times too high for five of nine films with much La or Zr, and only 0.4 to 0.6 of the four highest measured constants, those of Nb₂O₅, SrTa₂O₆, LaLuO₃ and a bismuth borate.", "electronic_dielectric_constant": 4.2, "static_dielectric_constant": 15.4, "mean_born_charges_e": {"Ga": 3.03, "In": 3.29, "O": -2.11}}, "notes_on_the_results": {"remarks": ["One melt gave no relaxation. The relaxation stalled."]}, "run_times": ["r²SCAN+rVV10 relaxation, perturbation theory with a field and Allen–Feldman sums in our DFT code (100 atoms): 689 s on 16 vCPUs (AMD EPYC)."]}